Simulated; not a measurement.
{"material": "amorphous Ta₀.₆Zn₀.₄O₁.₉ on InAs", "family": "amorphous insulators on silicon, germanium and other cubic channels", "design": {"channel": "InAs", "host": "Ta", "guest": "Zn", "share": 0.4, "nitrogen": 0}, "what": "one periodic stack of amorphous Ta₀.₆Zn₀.₄O₁.₉ and InAs(001), with two interfaces", "formula": "In48Ta34Zn23As40O120", "method": "A stack is periodic, with two abrupt interfaces on InAs(001), and has no native oxide, interlayer, hydrogen or fixed charge. Both of the channel's faces end in In. The insulator has just enough extra anions to take the electrons of the faces' cut bonds. The insulator was melted and quenched between the faces by the learned potential PET-MAD, with every mass set to 25 u, under restraints that keep the channel whole, its back bonds free of anions, the anions apart and the film unpolarised. Then r²SCAN relaxed it for up to about eight steps at one k-point, with the channel's inner planes held, and lined up the two sides by the potentials at their atoms. The insulator's edges are medians over 6 cells of the glass alone, which PET-MAD quenched and r²SCAN relaxed. They are from PBE0 with 1/ε∞ of exact exchange, in one snapshot of PET-MAD's zero-point and 300 K vibrations. The channel's edges are HSE06's at r²SCAN's lattice, with the valence edge raised as spin–orbit coupling raises r²SCAN's. The code is our DFT code, but for the channel's lattice and spin–orbit shift and the glass's ε∞, which are VASP's.", "check_against_measurements": {"summary": "This method failed its check, against internal photoemission from one group on 12 channels and photoemission from seven groups on silicon. Between channels, a change in the insulator's conduction edge over the channel's valence edge was 0.68 eV off (root mean square), where 0.5 was allowed and predicting no change gives 0.70. A change of insulator was 0.69 eV off for electrons, against 0.64, and 0.87 for holes, against 0.92. Without silica, both were about twice as far off as predicting no change. Against internal photoemission, the conduction edges of insulators other than silica lay 0.5 eV too low on silicon, on average, and 0.5 eV too high on germanium. Barriers for holes were 0.7 eV too high on average, and Al₂O₃'s and HfO₂'s on silicon 0.9 to 2.3 eV too high. Nine of the alloy channels weren't compared, SiGe among them. The channel's gap, which the barrier for electrons subtracts, is unchecked, as are the density, the permittivity and the bonds.", "properties": {}}, "caveats": ["The potential feels no long-range field, and it sets where the ions near the interface end up, and so the interface's dipole. Melting eight pairs again in r²SCAN moved their mean barriers by up to 0.7 eV, and the standard errors leave that out.", "A stack has a gap if r²SCAN gives it over 0.3 eV at its one k-point. The others are averaged in, and the mean is unsound if they are the majority.", "By our own rule, a cell is partly crystallised if its cations' strongest Bragg peak is over half a perfect crystal's. Glassy ones have 0.15 to 0.4 of it, and some lie between.", "The hybrid's gaps of these glasses can miss those of real films by about 2 eV either way. Silica's is 9.9 eV against a measured 8.9 (Afanas'ev and Stesmans, 2000)."], "this_stack": {"electron_barrier_ev": 2.386, "hole_barrier_ev": 3.087, "r2scan_gap_at_one_k_point_ev": 1.238}, "mean_of_all_stacks": {"electron_barrier_ev": 2.693, "hole_barrier_ev": 2.781, "percent_with_a_gap": 100.0}, "partly_crystallised": false, "strongest_bragg_peak_of_the_cations": 0.18, "mean_atom_of_the_channel_faces": {"bonds_to_insulator_anions": 2.688, "bonds_to_insulator_cations": 0.562, "bonds_along_the_face": 0.0, "share_with_under_four_bonds": 0.0}, "largest_force_left_ev_angstrom": 0.697, "quench_ps": 14.7, "structure_from_learned_potential": {"lattice_angstrom": [[12.219, 0.0, 0.0], [0.0, 12.219, 0.0], [0.0, 0.0, 33.928]], "sites_fractional": [["In", 0.9755, 0.0206, 0.441], ["In", 0.2441, 0.2809, 0.4526], ["In", 0.0256, 0.5271, 0.4617], ["In", 0.2308, 0.755, 0.4528], ["In", 0.4992, 0.021, 0.4367], ["In", 0.7343, 0.2041, 0.4423], ["In", 0.5001, 0.4954, 0.4473], ["In", 0.7393, 0.7217, 0.4579], ["As", 0.1194, 0.3954, 0.4063], ["As", 0.3514, 0.1369, 0.4029], ["As", 0.1159, 0.8834, 0.4068], ["As", 0.3741, 0.6378, 0.4098], ["As", 0.631, 0.3734, 0.4047], ["As", 0.8716, 0.1339, 0.3892], ["As", 0.6258, 0.8658, 0.4086], ["As", 0.8802, 0.6236, 0.4099], ["In", 0.012, 0.2648, 0.3575], ["In", 0.2462, 0.9978, 0.3592], ["In", 0.9967, 0.7484, 0.3611], ["In", 0.2561, 0.5064, 0.3611], ["In", 0.4979, 0.2532, 0.3612], ["In", 0.7411, 0.989, 0.3579], ["In", 0.5001, 0.7518, 0.3606], ["In", 0.7535, 0.5016, 0.3612], ["As", 0.125, 0.125, 0.3151], ["As", 0.375, 0.375, 0.3151], ["As", 0.125, 0.625, 0.3151], ["As", 0.375, 0.875, 0.3151], ["As", 0.625, 0.125, 0.3151], ["As", 0.875, 0.375, 0.3151], ["As", 0.625, 0.625, 0.3151], ["As", 0.875, 0.875, 0.3151], ["In", 0.0, 0.0, 0.2701], ["In", 0.25, 0.25, 0.2701], ["In", 0.0, 0.5, 0.2701], ["In", 0.25, 0.75, 0.2701], ["In", 0.5, 0.0, 0.2701], ["In", 0.75, 0.25, 0.2701], ["In", 0.5, 0.5, 0.2701], ["In", 0.75, 0.75, 0.2701], ["As", 0.125, 0.375, 0.2251], ["As", 0.375, 0.125, 0.2251], ["As", 0.125, 0.875, 0.2251], ["As", 0.375, 0.625, 0.2251], ["As", 0.625, 0.375, 0.2251], ["As", 0.875, 0.125, 0.2251], ["As", 0.625, 0.875, 0.2251], ["As", 0.875, 0.625, 0.2251], ["In", 0.0, 0.25, 0.1801], ["In", 0.25, 0.0, 0.1801], ["In", 0.0, 0.75, 0.1801], ["In", 0.25, 0.5, 0.1801], ["In", 0.5, 0.25, 0.1801], ["In", 0.75, 0.0, 0.1801], ["In", 0.5, 0.75, 0.1801], ["In", 0.75, 0.5, 0.1801], ["As", 0.125, 0.125, 0.1351], ["As", 0.375, 0.375, 0.1351], ["As", 0.125, 0.625, 0.1351], ["As", 0.375, 0.875, 0.1351], ["As", 0.625, 0.125, 0.1351], ["As", 0.875, 0.375, 0.1351], ["As", 0.625, 0.625, 0.1351], ["As", 0.875, 0.875, 0.1351], ["In", 0.9994, 0.0046, 0.0905], ["In", 0.2411, 0.26, 0.089], ["In", 0.0045, 0.4925, 0.0909], ["In", 0.2459, 0.7577, 0.0915], ["In", 0.4989, 0.0019, 0.0882], ["In", 0.7507, 0.2495, 0.09], ["In", 0.4964, 0.5055, 0.0894], ["In", 0.7402, 0.7579, 0.0916], ["As", 0.1069, 0.3651, 0.0391], ["As", 0.3703, 0.1357, 0.046], ["As", 0.1372, 0.8948, 0.046], ["As", 0.3726, 0.6394, 0.0455], ["As", 0.6304, 0.3833, 0.0455], ["As", 0.872, 0.1224, 0.0453], ["As", 0.6324, 0.8838, 0.0422], ["As", 0.8782, 0.6336, 0.0538], ["In", 0.9663, 0.2222, 0.9848], ["In", 0.2433, 0.0316, 0.9947], ["In", 0.9899, 0.7746, 0.0129], ["In", 0.2054, 0.5391, 0.0131], ["In", 0.5171, 0.2449, 0.005], ["In", 0.7508, 0.0174, 0.991], ["In", 0.4846, 0.7808, 0.0007], ["In", 0.7646, 0.5123, 0.0064], ["O", 0.4404, 0.8459, 0.5601], ["O", 0.2362, 0.6516, 0.5773], ["Ta", 0.1425, 0.6587, 0.9292], ["O", 0.0932, 0.563, 0.6447], ["O", 0.6722, 0.9936, 0.6867], ["O", 0.4588, 0.0478, 0.5666], ["O", 0.8263, 0.8497, 0.726], ["O", 0.425, 0.0597, 0.9134], ["O", 0.8045, 0.4652, 0.8246], ["O", 0.8671, 0.1271, 0.6193], ["O", 0.0336, 0.7159, 0.7012], ["O", 0.8459, 0.1373, 0.5308], ["O", 0.8752, 0.5991, 0.7741], ["Ta", 0.5907, 0.5564, 0.5434], ["Zn", 0.322, 0.7638, 0.5987], ["O", 0.6724, 0.2709, 0.8813], ["O", 0.9731, 0.7203, 0.8309], ["O", 0.2512, 0.027, 0.6945], ["O", 0.0256, 0.1628, 0.473], ["O", 0.6625, 0.997, 0.5315], ["O", 0.027, 0.2256, 0.9213], ["Ta", 0.523, 0.9219, 0.8214], ["O", 0.4156, 0.8735, 0.7129], ["O", 0.1763, 0.6039, 0.7616], ["Zn", 0.6407, 0.6115, 0.6959], ["O", 0.0556, 0.1946, 0.5496], ["O", 0.1322, 0.1311, 0.6181], ["O", 0.6218, 0.9186, 0.7746], ["Ta", 0.5004, 0.1965, 0.5955], ["O", 0.853, 0.1102, 0.9494], ["O", 0.6604, 0.5055, 0.7385], ["Zn", 0.2753, 0.926, 0.8245], ["Ta", 0.9988, 0.117, 0.6475], ["O", 0.2968, 0.9325, 0.5997], ["O", 0.4005, 0.8882, 0.7891], ["Zn", 0.7372, 0.024, 0.6089], ["Ta", 0.3345, 0.9503, 0.5351], ["O", 0.0552, 0.1799, 0.808], ["Ta", 0.3208, 0.4988, 0.9077], ["O", 0.5273, 0.524, 0.5914], ["Ta", 0.8135, 0.5035, 0.7384], ["O", 0.4933, 0.0766, 0.8125], ["Ta", 0.9303, 0.5695, 0.8285], ["O", 0.4209, 0.9932, 0.4928], ["Zn", 0.1367, 0.7136, 0.5348], ["Zn", 0.6222, 0.8515, 0.5446], ["O", 0.5142, 0.6082, 0.6614], ["O", 0.483, 0.4896, 0.5111], ["O", 0.8962, 0.5372, 0.5044], ["Ta", 0.19, 0.4521, 0.787], ["Ta", 0.8138, 0.9829, 0.5129], ["O", 0.4536, 0.645, 0.7373], ["O", 0.9969, 0.222, 0.685], ["O", 0.7995, 0.6058, 0.6913], ["O", 0.257, 0.0505, 0.786], ["O", 0.8424, 0.5908, 0.9566], ["O", 0.974, 0.9547, 0.5024], ["Ta", 0.9095, 0.7923, 0.5867], ["O", 0.6659, 0.2079, 0.7968], ["O", 0.6096, 0.1124, 0.989], ["O", 0.9125, 0.7521, 0.641], ["O", 0.0458, 0.3795, 0.4962], ["Zn", 0.2095, 0.179, 0.8177], ["O", 0.3466, 0.4776, 0.7808], ["Ta", 0.7007, 0.4103, 0.8629], ["O", 0.4622, 0.5363, 0.9275], ["O", 0.1301, 0.6477, 0.4841], ["O", 0.1589, 0.8549, 0.8481], ["O", 0.6564, 0.1636, 0.5974], ["Zn", 0.6813, 0.1461, 0.8491], ["O", 0.058, 0.5115, 0.9319], ["O", 0.2856, 0.3548, 0.9105], ["O", 0.4003, 0.8963, 0.8657], ["O", 0.2253, 0.0642, 0.54], ["O", 0.8861, 0.5239, 0.6203], ["O", 0.9561, 0.4874, 0.7036], ["O", 0.8908, 0.8549, 0.9707], ["Ta", 0.2059, 0.2288, 0.5667], ["O", 0.2513, 0.8374, 0.511], ["O", 0.06, 0.4921, 0.819], ["O", 0.6664, 0.9458, 0.9367], ["O", 0.7272, 0.4843, 0.549], ["O", 0.6588, 0.573, 0.4767], ["Ta", 0.8892, 0.5087, 0.5599], ["O", 0.0268, 0.7532, 0.9098], ["Ta", 0.3689, 0.2081, 0.9114], ["Ta", 0.9414, 0.5957, 0.6638], ["O", 0.444, 0.0797, 0.7344], ["Zn", 0.8005, 0.2223, 0.5776], ["Zn", 0.5546, 0.1045, 0.5172], ["O", 0.6205, 0.1978, 0.7231], ["O", 0.4331, 0.8031, 0.6376], ["O", 0.6241, 0.6111, 0.9826], ["O", 0.2276, 0.9691, 0.9282], ["Ta", 0.4766, 0.9336, 0.6101], ["Zn", 0.0005, 0.3345, 0.7224], ["O", 0.6253, 0.9095, 0.6057], ["Zn", 0.9453, 0.8513, 0.6913], ["O", 0.0012, 0.9779, 0.6675], ["O", 0.8851, 0.3821, 0.975], ["O", 0.4763, 0.0718, 0.6397], ["Ta", 0.0139, 0.8521, 0.8589], ["O", 0.1688, 0.3698, 0.5871], ["O", 0.8511, 0.3694, 0.8937], ["Zn", 0.551, 0.0977, 0.6882], ["O", 0.588, 0.1457, 0.4641], ["Zn", 0.4629, 0.4872, 0.7418], ["O", 0.848, 0.8723, 0.8814], ["O", 0.8457, 0.6716, 0.565], ["O", 0.8241, 0.3139, 0.4799], ["Zn", 0.7647, 0.4587, 0.483], ["O", 0.4534, 0.3023, 0.7747], ["Ta", 0.3195, 0.9804, 0.7399], ["O", 0.664, 0.516, 0.9005], ["Ta", 0.5861, 0.6302, 0.9315], ["Ta", 0.3524, 0.887, 0.9198], ["Ta", 0.4402, 0.7326, 0.6945], ["O", 0.5985, 0.7039, 0.541], ["O", 0.863, 0.1087, 0.7619], ["O", 0.2654, 0.2755, 0.518], ["O", 0.6404, 0.9991, 0.8577], ["Ta", 0.698, 0.8754, 0.8884], ["O", 0.464, 0.2653, 0.9477], ["O", 0.84, 0.926, 0.5756], ["O", 0.6002, 0.8062, 0.8496], ["O", 0.2289, 0.145, 0.8745], ["O", 0.3909, 0.3622, 0.4569], ["O", 0.7963, 0.0316, 0.4616], ["O", 0.4915, 0.7598, 0.9362], ["O", 0.2498, 0.3352, 0.819], ["O", 0.0322, 0.9955, 0.8945], ["O", 0.3344, 0.2052, 0.5958], ["O", 0.5115, 0.2479, 0.5429], ["O", 0.2516, 0.1682, 0.9497], ["O", 0.2067, 0.8477, 0.746], ["Zn", 0.9537, 0.9809, 0.9461], ["Ta", 0.9133, 0.4745, 0.9296], ["Ta", 0.1289, 0.1102, 0.9158], ["O", 0.7752, 0.8302, 0.5024], ["Ta", 0.5332, 0.1752, 0.771], ["O", 0.3109, 0.4937, 0.6267], ["O", 0.0771, 0.0692, 0.9729], ["Ta", 0.4197, 0.3819, 0.8251], ["O", 0.449, 0.4204, 0.6924], ["O", 0.7046, 0.7301, 0.9133], ["Zn", 0.4206, 0.3392, 0.5113], ["O", 0.0456, 0.5439, 0.5652], ["O", 0.3862, 0.5037, 0.8559], ["O", 0.8475, 0.1387, 0.8516], ["O", 0.5735, 0.4175, 0.8294], ["O", 0.8917, 0.3494, 0.5598], ["O", 0.2052, 0.5859, 0.8844], ["O", 0.2637, 0.7618, 0.9263], ["Zn", 0.8642, 0.7353, 0.931], ["Zn", 0.7626, 0.2212, 0.7489], ["O", 0.4023, 0.9229, 0.9741], ["O", 0.8474, 0.3536, 0.7449], ["O", 0.2589, 0.5566, 0.9558], ["O", 0.4253, 0.2629, 0.8606], ["O", 0.1044, 0.6688, 0.9853], ["Ta", 0.4552, 0.47, 0.6417], ["Ta", 0.1738, 0.714, 0.7249], ["Zn", 0.0759, 0.0453, 0.5253], ["Ta", 0.9345, 0.0939, 0.809], ["Zn", 0.5336, 0.031, 0.9515], ["Ta", 0.1702, 0.5227, 0.6005], ["O", 0.9708, 0.9451, 0.8159], ["O", 0.2819, 0.6963, 0.6861], ["O", 0.0486, 0.8017, 0.5682], ["O", 0.1335, 0.3733, 0.7476], ["Ta", 0.9583, 0.2627, 0.5084], ["O", 0.5068, 0.3267, 0.6242], ["Zn", 0.2428, 0.0307, 0.6394], ["O", 0.6088, 0.7687, 0.7005], ["Ta", 0.6829, 0.8866, 0.7243], ["Zn", 0.8631, 0.2102, 0.9029], ["O", 0.8981, 0.5769, 0.8822]]}, "structure_after_r2scan": {"lattice_angstrom": [[12.219, 0.0, 0.0], [0.0, 12.219, 0.0], [0.0, 0.0, 33.928]], "sites_fractional": [["In", 0.982, 0.0026, 0.4411], ["In", 0.2379, 0.2778, 0.4586], ["In", 0.0375, 0.5088, 0.464], ["In", 0.2356, 0.7393, 0.4537], ["In", 0.5036, 0.0148, 0.4374], ["In", 0.7431, 0.1907, 0.4446], ["In", 0.5037, 0.4839, 0.4524], ["In", 0.7461, 0.7039, 0.4581], ["As", 0.1241, 0.3882, 0.406], ["As", 0.3534, 0.1356, 0.4059], ["As", 0.1241, 0.8712, 0.4067], ["As", 0.3823, 0.6285, 0.4112], ["As", 0.6336, 0.3639, 0.4076], ["As", 0.8774, 0.124, 0.3907], ["As", 0.6302, 0.8595, 0.4093], ["As", 0.8874, 0.6113, 0.4106], ["In", 0.0092, 0.2618, 0.3581], ["In", 0.2485, 0.999, 0.3604], ["In", 0.9951, 0.7451, 0.3615], ["In", 0.2579, 0.5057, 0.3617], ["In", 0.4964, 0.2514, 0.3624], ["In", 0.7405, 0.9875, 0.3586], ["In", 0.5004, 0.7511, 0.3612], ["In", 0.7508, 0.4972, 0.3626], ["As", 0.125, 0.125, 0.3151], ["As", 0.375, 0.375, 0.3151], ["As", 0.125, 0.625, 0.3151], ["As", 0.375, 0.875, 0.3151], ["As", 0.625, 0.125, 0.3151], ["As", 0.875, 0.375, 0.3151], ["As", 0.625, 0.625, 0.3151], ["As", 0.875, 0.875, 0.3151], ["In", 0.0, 0.0, 0.2701], ["In", 0.25, 0.25, 0.2701], ["In", 0.0, 0.5, 0.2701], ["In", 0.25, 0.75, 0.2701], ["In", 0.5, 0.0, 0.2701], ["In", 0.75, 0.25, 0.2701], ["In", 0.5, 0.5, 0.2701], ["In", 0.75, 0.75, 0.2701], ["As", 0.125, 0.375, 0.2251], ["As", 0.375, 0.125, 0.2251], ["As", 0.125, 0.875, 0.2251], ["As", 0.375, 0.625, 0.2251], ["As", 0.625, 0.375, 0.2251], ["As", 0.875, 0.125, 0.2251], ["As", 0.625, 0.875, 0.2251], ["As", 0.875, 0.625, 0.2251], ["In", 0.0, 0.25, 0.1801], ["In", 0.25, 0.0, 0.1801], ["In", 0.0, 0.75, 0.1801], ["In", 0.25, 0.5, 0.1801], ["In", 0.5, 0.25, 0.1801], ["In", 0.75, 0.0, 0.1801], ["In", 0.5, 0.75, 0.1801], ["In", 0.75, 0.5, 0.1801], ["As", 0.125, 0.125, 0.1351], ["As", 0.375, 0.375, 0.1351], ["As", 0.125, 0.625, 0.1351], ["As", 0.375, 0.875, 0.1351], ["As", 0.625, 0.125, 0.1351], ["As", 0.875, 0.375, 0.1351], ["As", 0.625, 0.625, 0.1351], ["As", 0.875, 0.875, 0.1351], ["In", 0.0025, 0.0012, 0.0898], ["In", 0.2441, 0.2554, 0.0882], ["In", 0.0065, 0.49, 0.0902], ["In", 0.2519, 0.7518, 0.0907], ["In", 0.5027, 0.9972, 0.0873], ["In", 0.753, 0.2468, 0.0895], ["In", 0.5015, 0.5007, 0.0888], ["In", 0.7454, 0.7522, 0.0905], ["As", 0.1073, 0.3587, 0.0385], ["As", 0.3726, 0.1291, 0.0446], ["As", 0.1418, 0.8897, 0.0456], ["As", 0.3775, 0.6318, 0.0439], ["As", 0.636, 0.3792, 0.0437], ["As", 0.8764, 0.121, 0.0444], ["As", 0.6372, 0.8775, 0.0409], ["As", 0.8797, 0.6258, 0.0509], ["In", 0.9707, 0.2155, 0.9821], ["In", 0.2461, 0.0241, 0.9931], ["In", 0.9997, 0.7646, 0.0121], ["In", 0.2122, 0.5278, 0.0117], ["In", 0.5224, 0.2372, 0.0041], ["In", 0.7571, 0.0126, 0.9899], ["In", 0.4927, 0.7694, 0.9988], ["In", 0.7761, 0.4988, 0.0016], ["O", 0.4712, 0.8303, 0.5527], ["O", 0.2481, 0.6253, 0.5818], ["Ta", 0.1508, 0.6469, 0.9277], ["O", 0.1067, 0.5237, 0.6485], ["O", 0.6839, 0.957, 0.6887], ["O", 0.4709, 0.0272, 0.5645], ["O", 0.8384, 0.8137, 0.7277], ["O", 0.4303, 0.0479, 0.9126], ["O", 0.8094, 0.4491, 0.8102], ["O", 0.8797, 0.0994, 0.6202], ["O", 0.0629, 0.6874, 0.7003], ["O", 0.8594, 0.1142, 0.531], ["O", 0.8899, 0.5977, 0.7713], ["Ta", 0.609, 0.5266, 0.5491], ["Zn", 0.2929, 0.7502, 0.6125], ["O", 0.6729, 0.2666, 0.8743], ["O", 0.9976, 0.7059, 0.8306], ["O", 0.2648, 0.0086, 0.691], ["O", 0.0375, 0.1388, 0.4747], ["O", 0.6788, 0.9756, 0.5333], ["O", 0.0354, 0.2161, 0.918], ["Ta", 0.5327, 0.9025, 0.8205], ["O", 0.4288, 0.8549, 0.7076], ["O", 0.1894, 0.5708, 0.7555], ["Zn", 0.6604, 0.5856, 0.6918], ["O", 0.0672, 0.1709, 0.5504], ["O", 0.1386, 0.1022, 0.6181], ["O", 0.6371, 0.8963, 0.776], ["Ta", 0.513, 0.1651, 0.5974], ["O", 0.8594, 0.1041, 0.9477], ["O", 0.6583, 0.5001, 0.7431], ["Zn", 0.2879, 0.9038, 0.8213], ["Ta", 0.0102, 0.0856, 0.6493], ["O", 0.3163, 0.9037, 0.5981], ["O", 0.4137, 0.8635, 0.7876], ["Zn", 0.7564, 0.9975, 0.6086], ["Ta", 0.3474, 0.9246, 0.5339], ["O", 0.0638, 0.1568, 0.8061], ["Ta", 0.328, 0.4856, 0.9047], ["O", 0.5576, 0.4773, 0.5973], ["Ta", 0.8099, 0.4783, 0.7476], ["O", 0.5017, 0.0559, 0.8113], ["Ta", 0.9473, 0.5632, 0.8221], ["O", 0.4197, 0.9723, 0.4894], ["Zn", 0.1575, 0.6887, 0.5378], ["Zn", 0.6451, 0.8188, 0.5417], ["O", 0.5275, 0.583, 0.6631], ["O", 0.496, 0.4698, 0.5161], ["O", 0.9159, 0.5078, 0.5076], ["Ta", 0.1987, 0.4271, 0.783], ["Ta", 0.828, 0.9621, 0.5141], ["O", 0.3862, 0.6302, 0.728], ["O", 0.0059, 0.1927, 0.6862], ["O", 0.8109, 0.5694, 0.6951], ["O", 0.2651, 0.0266, 0.7826], ["O", 0.8518, 0.58, 0.9514], ["O", 0.9857, 0.9288, 0.5027], ["Ta", 0.9294, 0.7658, 0.5907], ["O", 0.6751, 0.1863, 0.7933], ["O", 0.6133, 0.1034, 0.9883], ["O", 0.9224, 0.721, 0.6446], ["O", 0.0739, 0.3519, 0.4945], ["Zn", 0.2194, 0.1584, 0.8139], ["O", 0.3594, 0.4569, 0.7787], ["Ta", 0.7107, 0.401, 0.8559], ["O", 0.4666, 0.5253, 0.9257], ["O", 0.14, 0.63, 0.4859], ["O", 0.1707, 0.848, 0.8496], ["O", 0.6694, 0.1389, 0.5972], ["Zn", 0.6874, 0.1324, 0.8467], ["O", 0.0604, 0.5024, 0.9255], ["O", 0.2913, 0.3417, 0.9086], ["O", 0.4082, 0.8817, 0.8656], ["O", 0.2361, 0.0367, 0.5413], ["O", 0.9039, 0.4963, 0.624], ["O", 0.972, 0.4694, 0.7119], ["O", 0.9, 0.8477, 0.9708], ["Ta", 0.2163, 0.1987, 0.5691], ["O", 0.2622, 0.8095, 0.5121], ["O", 0.0698, 0.4733, 0.8146], ["O", 0.674, 0.9353, 0.9366], ["O", 0.7469, 0.4563, 0.5507], ["O", 0.6699, 0.5571, 0.4807], ["Ta", 0.9087, 0.4834, 0.5644], ["O", 0.0327, 0.7412, 0.9094], ["Ta", 0.3779, 0.1979, 0.9096], ["Ta", 0.9584, 0.5671, 0.6696], ["O", 0.455, 0.0515, 0.7331], ["Zn", 0.8166, 0.1979, 0.5789], ["Zn", 0.5737, 0.0866, 0.5204], ["O", 0.6267, 0.1691, 0.7197], ["O", 0.4581, 0.7721, 0.6326], ["O", 0.6335, 0.5908, 0.9787], ["O", 0.233, 0.9594, 0.9296], ["Ta", 0.4991, 0.8988, 0.604], ["Zn", 0.0049, 0.313, 0.7204], ["O", 0.6483, 0.8834, 0.6062], ["Zn", 0.964, 0.8173, 0.6951], ["O", 0.0078, 0.9463, 0.6692], ["O", 0.8863, 0.3728, 0.9688], ["O", 0.492, 0.035, 0.6373], ["Ta", 0.0257, 0.8418, 0.8595], ["O", 0.19, 0.341, 0.5899], ["O", 0.8569, 0.354, 0.8866], ["Zn", 0.5615, 0.0593, 0.687], ["O", 0.5974, 0.1326, 0.4673], ["Zn", 0.4748, 0.4898, 0.7423], ["O", 0.8567, 0.8581, 0.8807], ["O", 0.87, 0.6457, 0.5671], ["O", 0.8401, 0.2959, 0.4815], ["Zn", 0.7786, 0.4427, 0.4867], ["O", 0.4567, 0.2726, 0.7743], ["Ta", 0.3274, 0.9567, 0.7362], ["O", 0.6675, 0.5045, 0.8938], ["Ta", 0.5936, 0.6165, 0.9281], ["Ta", 0.3589, 0.8772, 0.9193], ["Ta", 0.4505, 0.7158, 0.6878], ["O", 0.6223, 0.672, 0.5545], ["O", 0.8707, 0.0839, 0.7595], ["O", 0.2782, 0.2489, 0.5214], ["O", 0.6495, 0.9849, 0.8569], ["Ta", 0.7062, 0.8637, 0.8884], ["O", 0.4721, 0.2551, 0.9461], ["O", 0.8611, 0.8982, 0.576], ["O", 0.6078, 0.7902, 0.8508], ["O", 0.2372, 0.131, 0.8723], ["O", 0.3869, 0.3584, 0.4618], ["O", 0.8084, 0.0045, 0.4622], ["O", 0.4997, 0.7465, 0.9351], ["O", 0.2599, 0.3146, 0.8168], ["O", 0.0398, 0.9834, 0.8943], ["O", 0.3396, 0.1621, 0.6008], ["O", 0.5187, 0.2292, 0.5465], ["O", 0.2586, 0.1591, 0.9478], ["O", 0.2272, 0.8183, 0.7422], ["Zn", 0.9617, 0.9742, 0.9462], ["Ta", 0.917, 0.4647, 0.9223], ["Ta", 0.1385, 0.1012, 0.9137], ["O", 0.7774, 0.8058, 0.5046], ["Ta", 0.5414, 0.151, 0.7685], ["O", 0.3278, 0.465, 0.6315], ["O", 0.0811, 0.066, 0.972], ["Ta", 0.4299, 0.3645, 0.8219], ["O", 0.4743, 0.402, 0.6972], ["O", 0.7132, 0.7186, 0.9135], ["Zn", 0.4297, 0.3186, 0.5138], ["O", 0.0636, 0.5104, 0.5681], ["O", 0.3942, 0.4856, 0.8535], ["O", 0.8536, 0.123, 0.8492], ["O", 0.5822, 0.4077, 0.8226], ["O", 0.9109, 0.3226, 0.561], ["O", 0.2166, 0.5801, 0.8825], ["O", 0.2692, 0.7525, 0.9271], ["Zn", 0.8709, 0.7303, 0.9317], ["Zn", 0.7686, 0.192, 0.7435], ["O", 0.4126, 0.9119, 0.9729], ["O", 0.8436, 0.3294, 0.7397], ["O", 0.2615, 0.5397, 0.9537], ["O", 0.4367, 0.2488, 0.8594], ["O", 0.1107, 0.6553, 0.9841], ["Ta", 0.4716, 0.4363, 0.6452], ["Ta", 0.2122, 0.6836, 0.7196], ["Zn", 0.0875, 0.0222, 0.525], ["Ta", 0.9406, 0.0749, 0.8069], ["Zn", 0.5396, 0.0186, 0.9509], ["Ta", 0.1881, 0.4935, 0.6043], ["O", 0.9776, 0.9271, 0.8155], ["O", 0.2861, 0.7012, 0.6689], ["O", 0.071, 0.7728, 0.5747], ["O", 0.1436, 0.3403, 0.7459], ["Ta", 0.9741, 0.2442, 0.5093], ["O", 0.5064, 0.2865, 0.6306], ["Zn", 0.2777, 0.0276, 0.6347], ["O", 0.6097, 0.7335, 0.7078], ["Ta", 0.6958, 0.8531, 0.7267], ["Zn", 0.8769, 0.1971, 0.8991], ["O", 0.8898, 0.5555, 0.8736]]}, "definitions": "The barrier for holes is the channel's valence edge less the insulator's, and that for electrons is the insulator's conduction edge less the channel's. By our own rule, the glass's valence edge passes over one filled level for every 20 anions, which in oxides usually puts it 0.2 to 0.7 eV under the highest, and with nitrogen can put it further. Its conduction edge passes over up to as many empty levels that are spread over fewer than ten atoms.", "run_times": ["r²SCAN and HSE06 on the channel's crystal in our DFT code (8 atoms): 52 s on 16 vCPUs (AMD EPYC).", "melt, quench and vibrations of the glass with PET-MAD, 6 runs (107 atoms): 2,468 to 2,674 s each on 4 vCPUs (AMD EPYC).", "r²SCAN relaxation of the glass in our DFT code, 6 runs (107 atoms): 416 to 2,277 s each on 16 vCPUs (AMD EPYC, Intel Xeon).", "levels of the glass in our DFT code, once with HSE06 and twice with dielectric-dependent PBE0, 6 runs (107 atoms): 409 to 850 s each on 16 vCPUs (Intel Xeon).", "melt and quench of the insulator on the channel with PET-MAD, 10 runs (265 atoms): 716 to 1,541 s each on 16 vCPUs (AMD EPYC, Intel Xeon).", "r²SCAN relaxation of the stack in our DFT code, 10 runs (265 atoms): 433 to 1,535 s each on 16 vCPUs (AMD EPYC, Intel Xeon)."]}